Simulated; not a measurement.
{"formula": "Na4La3CeSe8", "space_group": "R-3m", "property": "relaxed structure and formation energy", "method": {"name": "r²SCAN+rVV10", "program": "dft"}, "notes": ["A learned potential took the relaxation's first steps, and DFT finished it. No distortion of lower symmetry was looked for, except any that an order of spins or orbitals brings, so the crystal may be unstable against one.", "The hull is built from a list of measured and predicted phases of these elements, in the same method. Most of those were relaxed by a learned potential and then loosely by DFT, which in a few left the potential's cell as it was.", "A label such as Na1 counts that element's sites, in the structure's order.", "The formation energy is relative to bcc Na, double hcp La, fcc Ce and trigonal Se.", "Our list of phases has no other structure of this formula, so none was compared.", "r²SCAN leaves the 4f electron of trivalent Ce at the Fermi level, which can make an insulator a metal. A partly filled 4f shell has several states in r²SCAN, and a calculation can end in one that is up to 0.1 eV per atom above the lowest.", "r²SCAN+rVV10 can choose the wrong magnetic order, or give one to a crystal that really has none.", "The moment on Ce is the spin alone, without the orbital moment, which opposes the spin and is usually larger."], "caution": "Some of these results are doubtful; see the notes after them.", "structure": {"cell": {"a": 8.678, "c": 20.52}, "sites": [["Na", "3a", 0, 0, 0], ["Na", "9e", 0.5, 0, 0], ["La", "9d", 0.5, 0, 0.5], ["Ce", "3b", 0, 0, 0.5], ["Se", "6c", 0, 0, 0.2476], ["Se", "18h", 0.1655, 0.8345, 0.5805]], "relaxed_in": "r²SCAN+rVV10", "before_relaxation": {"source": "a calculated one from the Alexandria database", "space_group": "R-3m", "cell": {"a": 8.734, "c": 20.873}, "sites": [["Na", "3a", 0, 0, 0], ["Na", "9e", 0.5, 0, 0], ["La", "9d", 0.5, 0, 0.5], ["Ce", "3b", 0, 0, 0.5], ["Se", "6c", 0, 0, 0.246], ["Se", "18h", 0.1652, 0.8348, 0.5789]]}}, "values": {"formation_energy_eV_per_atom": -1.997, "energy_above_hull_meV_per_atom": 0, "cohesive_energy_eV_per_atom": 4.7, "band_gap_eV": 0.97, "density_g_per_cm3": 4.77, "volume_Å3_per_atom": 27.88, "magnetic_order": "ferromagnetic", "kind_of_order_is_decided_in_this_method": false, "net_moment_μB_per_formula_unit": 1.0, "dimensions_of_bonding": 3, "is_polar": false, "nearest_neighbours_Å": {"Ce–Se": 2.99, "La–Se": 3.01, "Na–Se": 3.06}, "neighbours": {"Na1": "6 Se at 3.08 Å [NaSe₆ octahedron]", "Na2": "6 Se at 3.06 Å [NaSe₆ octahedron]", "La": "6 Se at 3.01 Å [LaSe₆ octahedron, angles 87 to 93°]", "Ce": "6 Se at 2.99 Å [CeSe₆ octahedron]", "Se1": "3 La at 3.01 Å and 3 Na at 3.06 Å", "Se2": "1 Ce at 2.99 Å, 2 La at 3.01 Å and 3 Na (2 at 3.06 and 1 at 3.08 Å)"}, "lowest_mixture_of_other_formulas": [{"formula": "NaLaSe2", "space_group": "R-3m", "share_of_atoms": 0.75, "formation_energy_eV_per_atom": -2.013, "structure_is_from": "the Materials Project"}, {"formula": "NaCeSe2", "space_group": "R-3m", "share_of_atoms": 0.25, "formation_energy_eV_per_atom": -1.948, "structure_is_from": "the Materials Project"}], "energy_above_that_mixture_meV_per_atom": 0}, "notes_on_the_results": {"notes": ["Another state ties with parallel spins, which are shown by convention.", "Through its 6 Se, Na1 shares edges with 6 Na and 6 La, and corners with 6 Ce. Through its 6 Se, Na2 shares edges with 6 Na, 4 La and 2 Ce, and corners with 6 La. Through its 6 Se, La shares edges with 6 Na, 4 La and 2 Ce, and corners with 6 Na. Through its 6 Se, Ce shares edges with 6 Na and 6 La, and corners with 6 Na.", "The magnetic order is undecided, since the lowest states are too close to rank with confidence. The spins lie 8.5 Å or more apart and hardly couple, so they would be paramagnetic at all but the lowest temperatures.", "Whether the band gap is direct is left open, since the calculated cell is nearly 4 copies of a smaller one, whose bands it folds together.", "Beside the open 4f shell of trivalent Ce, the gap in r²SCAN+rVV10 usually opens at the 4f levels, and one of this size was typically a third of HSE06's in our tests."], "on_the_method": {"known_error": "On compounds with a large volume per atom in our tests, it missed measured formation enthalpies by 0.06 eV per atom and volumes by 1.7% on average. Its competing phases and elements may have used any of our builds. Put on one zero, their energies agreed within 0.13 meV per atom in nine of ten, but about one magnetic run in fifty ended in another state."}}, "run_times": {"relaxation_and_ground_state": ["The learned potential PET-MAD, first guess at the structure, which DFT may not use (16 atoms): 13 s on 4 vCPUs (AMD EPYC).", "r²SCAN+rVV10 single point, 2 runs (16 atoms, spin-polarised): 90 s (50 k-points, light settings) and 1.7 min (3×3×3 k-mesh) on 4 vCPUs (Intel Xeon).", "r²SCAN+rVV10 single point, 7 runs (spin-polarised): from 37 s (16 atoms, 4×4×4 k-mesh, light settings) to 2.4 min (32 atoms, 54 k-points) on 16 vCPUs (Intel Xeon), summing to 8.3 min.", "r²SCAN+rVV10 relaxation (16 atoms, 50 k-points, spin-polarised, 6 steps): 1.8 min on 16 vCPUs (Intel Xeon).", "r²SCAN+rVV10 single point (16 atoms, 50 k-points, light settings): 11 s on 4 vCPUs (Intel Xeon).", "r²SCAN+rVV10 single point with band energies, 2 runs (16 atoms, 108 k-points, spin-polarised): 42 s (bands at 61 k-points) and 66 s (bands at 28 k-points) on 16 vCPUs.", "Together these used 3.4 vCPU-hours."]}}